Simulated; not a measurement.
{"formula": "La6AuSi2", "space_group": "Immm", "property": "magnetic moments under pressure", "method": {"name": "r²SCAN, from cells of slightly less and more volume with the shape and atoms relaxed, at 0 K", "program": "dft", "known_error": "In our tests of r²SCAN on three strongly magnetic metals, the net moment's fall with pressure was within 12% of the measured one in two of them, but three times too small in YFe₂, and in 29 crystals whose d ln m/d ln V was 1 or more, another meta-GGA found no magnetic order in half, and typically differed by a factor of two in the rest."}, "notes": ["The values leave out spin–orbit coupling."], "caution": "Some of these results are doubtful; see the notes after them.", "structure": {"cell": {"a": 10.158, "b": 10.264, "c": 10.428}, "sites": [["La", "8l", 0, 0.1963, 0.2536], ["La", "8m", 0.2934, 0, 0.3273], ["La", "8n", 0.262, 0.1714, 0], ["Au", "2a", 0, 0, 0], ["Au", "2c", 0.5, 0.5, 0], ["Si", "4g", 0, 0.37, 0], ["Si", "4j", 0.5, 0, 0.1141]], "relaxed_in": "r²SCAN", "starting_structure": "a calculated one from the Alexandria database"}, "values": {"log_moment_slope_with_log_volume": 2.6, "hydrostatic_bulk_modulus_GPa": 44.3}, "ground_state": {"method": "r²SCAN", "program": "dft", "energy_above_hull_meV_per_atom": 52, "magnetic_order": "ferromagnetic"}, "notes_on_the_results": {"notes": ["With 2% less and more volume (steps of 0.02 in ln V), and the shape and atoms relaxed, in the same magnetic order, the pressure changes by +0.93 and −0.85 GPa, which is a bulk modulus of 44.3 GPa. Each 1% of volume changes a by 0.36%, b by 0.34% and c by 0.30%.", "The integral of the spin density's size, which is 0.07 μB per atom, changes by −5.15% when squeezed and by +5.24% when stretched, so d ln m/d ln V is 2.60. The net moment changes by −0.027 and +0.017 μB per formula unit.", "Its elastic constants didn't settle whether the structure is mechanically stable, and these results are for it with its symmetry kept.", "The remaining notes are on the crystal's structure and ground state.", "DFT often gives a metal weak moments that the real one lacks, so this one's may not be real."]}, "run_times": {"this_property": ["r²SCAN relaxation in a fixed cell, 6 runs (18 atoms, 192 k-points, spin-polarised): from 1.8 min to 4.8 min (both of those: 4 steps) on 16 vCPUs, summing to 17 min."]}}